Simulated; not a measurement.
{"formula": "Y3Ga5O12", "space_group": "Ia-3d", "property": "point defect", "of": {"defect": "Mg on Y's site"}, "method": {"name": "DD-RSH-CAM supercell at one k-point, with the atoms held where r²SCAN left them after a search in PBEsol, and corrected for its size", "program": "VASP 6.6.1, with our DFT code for the band gap and the permittivities, and pydefect 0.10.1 for the correction", "known_error": "Four deep acceptors' levels were 0.4 to 1.2 eV deeper than measured."}, "notes": ["Charges from +1 to −1 were calculated, in a supercell of 80 atoms whose images lie 10.6 Å apart. There, at one mean-value k-point, away from Γ, VASP relaxed seven defect structures with PBEsol, and then, with r²SCAN, the best at each charge that the defect held. A relaxation stops, often at its first step in the second functional, once it is predicted to gain under 4 meV more in the first or 8 meV in the second, and that gain is counted. One that runs out of steps may have up to 50 meV left. The size correction (after Kumagai and Oba) uses a static permittivity of 12.5.", "VASP then ran DD-RSH-CAM on four of the defect's structures and on the perfect cell, with the atoms held. Those are the states that were stable in r²SCAN or might become so, and the hybrid hasn't tested any other charge. The valence-band top is the perfect cell's highest level, moved by r²SCAN's step from its k-point to the true top, and the gap of 6.8 eV is DD-RSH-CAM's by our DFT code. DD-RSH-CAM's share of exact exchange falls from 100% at short range to 26% at long range, which is the inverse of the crystal's electronic permittivity, and is half way between at 0.3 Å.", "This Mg has no valence electron left to give once the defect's charge is −1, so at +1 the further holes are on the host's atoms, some of which may have formed a new bond. Only the nearest neighbours are listed, so longer bonds may be left out.", "The remaining notes are on the crystal's structure and ground state.", "The gap in r²SCAN is typically 20 to 30% too narrow, by our tests."], "caution": "Some of these results are doubtful; see the notes after them.", "values": {"host_band_gap_eV": 6.8, "stable_charges": [1, 0, -1], "further_charges_may_be_stable": true, "transition_levels": [{"charges": "+1/0", "above_valence_band_eV": 0.98, "below_conduction_band_eV": 5.82}, {"charges": "0/-1", "above_valence_band_eV": 2.29, "below_conduction_band_eV": 4.5}]}, "structure": {"cell": {"a": 12.282}, "sites": [["Y", "24c", 0.125, 0, 0.25], ["Ga", "16a", 0, 0, 0], ["Ga", "24d", 0.375, 0, 0.25], ["O", "96h", 0.0276, 0.0552, 0.6499]], "relaxed_in": "r²SCAN", "starting_structure": "a measured one from the Crystallography Open Database"}, "ground_state": {"method": "r²SCAN", "program": "our DFT code", "energy_above_hull_meV_per_atom": 0, "magnetic_order": "none"}, "notes_on_the_results": {"notes": ["As the Fermi level rises through the gap, the defect's charge goes from +1 to 0, then −1. (+1/0) lies 0.98 eV above the valence-band top and 5.82 eV below the conduction-band bottom. (0/−1) lies 2.29 eV above the valence-band top and 4.50 eV below the conduction-band bottom.", "Counting from the valence-band top, the study from r²SCAN's energies, in HSE06's gap of 5.3 eV, has (0/−1) at 1.45 eV. That puts (0/−1) 3.89 eV below HSE06's conduction-band bottom. That study's energy at a charge of 0 isn't plain r²SCAN's, whose self-interaction tends to spread a carrier. The trapped hole's energy is taken from its orbital, as calculated in the same structure without that carrier.", "At a charge of −1, it has 8 O at 2.27 to 2.48 Å, where Y had 8 O at 2.34 to 2.44 Å. At a charge of 0, with one unpaired electron and 78% of the atoms' spin on one O, it has 5 O at 2.11 to 2.23 Å, where Y had 8 O at 2.34 to 2.44 Å (of which 3 O are now 2.79 to 2.90 Å away), and lies 0.4 Å off the site. At a charge of +1, it has 8 O at 2.06 to 2.61 Å, where Y had 8 O at 2.34 to 2.44 Å, and lies 0.3 Å off the site.", "At a charge of +1, DD-RSH-CAM leaves a force of 1.2 eV/Å, net of any in the perfect cell, on an atom, so that state might gain up to some tenths of an eV by relaxing. With self-interaction taken out, the study in r²SCAN traps a hole 1.45 eV from the valence-band top, at a charge of 0. Methods can differ by half an eV or more on such a carrier, even on one structure.", "No starting structure put a second hole into the first one's distortion, so a state with two may lie lower than any here, which would deepen its level or add one.", "In the study in r²SCAN, the last hole at a charge of +1 is bound hardly more deeply, if at all, than one that traps itself in the perfect crystal, which gains 0.60 eV with its self-interaction avoided. So it may belong or pass to the host, and that charge may not be stable. In our tests on nine oxides of Zn, Cd or main-group metals, DD-RSH-CAM's gap was always wider than the measured one, by 0.7 eV on average. So this gap may be too wide, and levels may lie nearer one edge or both than is given."]}, "run_times": {"this_property": ["Our DFT code, r²SCAN DFPT permittivity and Born charges with their ground state (80 atoms, 3×3×3 k-mesh, further k-points of its own for the field's response): 5 s on one H100 GPU.", "Our DFT code, RPA@r²SCAN dielectric matrix at one q-point with its ground state (80 atoms, 1 k-point, 3,864 empty bands, 100 eV screening cutoff): 6.0 min on 16 vCPUs (AMD EPYC).", "Our DFT code, DD-RSH-CAM single point (80 atoms, 2×2×2 k-mesh): 4.6 min on 32 vCPUs (AMD EPYC).", "Our DFT code, r²SCAN single point (80 atoms, 3×3×3 k-mesh): 10 s on 16 vCPUs (AMD EPYC).", "Our DFT code, HSE06 single point (80 atoms, 2×2×2 k-mesh): 2.6 min on 32 vCPUs (AMD EPYC).", "Our DFT code, r²SCAN single point with band energies (80 atoms, 3×3×3 k-mesh, bands at 4 k-points): 16 s on 16 vCPUs (AMD EPYC).", "Our DFT code, r²SCAN DFPT Γ-point phonons, permittivity and Born charges with their ground state (80 atoms, 3×3×3 k-mesh, further k-points of its own for the field's response): 7.0 min on 16 vCPUs (AMD EPYC).", "pydefect, finite-size charge corrections, 15 runs: 2 to 3 s each on 4 vCPUs (AMD EPYC), summing to 35 s.", "Its runs, timed or not, include those on the perfect crystal, and the semilocal search for the defect's structures."]}}